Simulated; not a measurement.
{"material": "amorphous Sb₁₃Ga₁₂Se₄₇.₂Te₂₇.₈", "family": "chalcogenide glasses", "design": {"Ge": 0, "As": 0, "Sb": 13, "Si": 0, "Ga": 12, "chalcogens": {"Se": 63, "Te": 37}}, "nominal_atomic_percent": {"Sb": 13, "Ga": 12, "Se": 47.25, "Te": 27.75}, "method": "One small cell of this glass, which a learned potential quenched from the melt. r²SCAN-D3 in the DFT code relaxed the atoms without spin, in a cell whose volume the potential had set, and HSE06 was run on the result. A gap lies between a cell's highest filled and lowest empty levels at Γ. The gap without tail states leaves about four orbitals per hundred atoms out of each band. The formation energy is from the elements' crystals, with no correction. The quench is many orders of magnitude faster than any real melt's, and the glass has no hydrogen or pores, so a deposited film may be denser or lighter. This composition may crystallise or unmix when it is really melted. In tests r²SCAN-D3 lowered the potential's resting cells by 20 to 75 meV/atom, so the potential's structures are approximate. No glass with Sb and without Ge was compared with measurements. In such selenides this potential has given Sb four Se at 2.72 Å, where measured Ge–Ga–Sb–Se glasses have three at 2.58 Å, so this network may be its artefact.", "check_against_measurements": "None of these values has been checked against measurements.", "atoms_in_the_cell": {"Ga": 10, "Sb": 10, "Se": 38, "Te": 22}, "shows_crystalline_order": false, "formation_energy_ev_per_atom": -0.204, "relaxation": {"converged": true, "steps": 26, "energy_change_ev": -4.907, "largest_force_left_ev_per_angstrom": 0.059}, "structure_from_the_learned_potential": {"cubic_cell_side_angstrom": 13.55, "positions_angstrom": {"Ga": [[8.378, 3.896, 9.06], [2.522, 7.27, 8.089], [10.172, 0.547, 1.095], [11.464, 2.21, 8.086], [1.28, 9.428, 10.69], [10.348, 9.01, 13.543], [7.798, 6.592, 12.02], [9.269, 3.336, 12.636], [8.254, 1.797, 6.439], [12.444, 1.745, 11.731]], "Sb": [[2.441, 4.048, 2.152], [12.29, 11.513, 12.064], [4.613, 0.98, 4.734], [0.172, 6.348, 4.572], [6.98, 9.448, 1.122], [11.972, 8.887, 7.535], [4.134, 6.947, 13.225], [9.145, 9.213, 10.222], [1.765, 5.15, 10.784], [0.604, 0.149, 9.166]], "Se": [[5.008, 0.171, 11.528], [10.584, 1.324, 6.04], [1.725, 4.219, 4.678], [0.299, 2.282, 7.733], [6.785, 8.183, 10.591], [11.473, 3.919, 11.912], [13.372, 12.007, 7.074], [7.15, 12.016, 1.872], [12.436, 0.349, 0.204], [13.058, 6.694, 1.943], [11.716, 4.7, 4.865], [12.574, 9.762, 0.37], [6.678, 6.519, 0.593], [1.813, 1.373, 2.315], [1.224, 1.77, 11.263], [10.039, 2.336, 2.723], [10.658, 4.377, 8.628], [12.426, 9.349, 10.279], [1.355, 11.606, 11.746], [1.419, 7.414, 12.139], [7.831, 1.602, 8.762], [11.268, 0.575, 9.95], [3.42, 7.486, 5.813], [6.99, 0.15, 5.208], [9.718, 7.724, 8.047], [10.17, 7.113, 12.006], [7.419, 4.285, 11.304], [5.983, 2.027, 1.178], [9.267, 10.896, 12.466], [4.174, 2.8, 6.554], [5.234, 3.06, 3.172], [3.42, 6.682, 2.156], [4.258, 1.644, 8.586], [1.568, 11.959, 2.231], [7.864, 4.077, 5.532], [2.705, 9.543, 8.835], [3.847, 5.827, 9.43], [9.285, 8.511, 2.044]], "Te": [[3.629, 4.097, 12.686], [7.8, 9.595, 5.246], [9.071, 4.321, 1.517], [13.37, 4.412, 1.024], [8.635, 0.839, 12.611], [9.951, 6.505, 4.799], [6.886, 5.346, 7.462], [7.828, 11.58, 8.808], [4.172, 0.376, 0.401], [13.447, 1.265, 4.032], [12.898, 12.148, 3.512], [5.798, 8.74, 3.595], [5.582, 11.238, 11.203], [0.082, 6.311, 7.886], [6.07, 10.118, 7.323], [2.169, 9.464, 2.54], [2.088, 9.592, 5.324], [4.193, 10.141, 13.434], [10.852, 11.636, 7.279], [11.582, 8.782, 4.539], [3.185, 12.936, 8.112], [9.577, 12.087, 2.647]]}}, "structure_relaxed_by_dft": {"cubic_cell_side_angstrom": 13.55, "positions_angstrom": {"Ga": [[8.41, 4.038, 9.064], [2.689, 6.953, 7.917], [10.098, 0.424, 0.939], [11.234, 2.012, 8.395], [1.524, 9.247, 10.656], [10.449, 8.99, 13.507], [7.998, 6.836, 11.976], [9.105, 3.583, 12.707], [7.694, 1.856, 6.541], [12.312, 1.481, 11.685]], "Sb": [[2.675, 3.935, 2.053], [12.568, 11.341, 11.91], [4.226, 1.677, 5.003], [13.345, 6.013, 4.62], [6.939, 9.678, 1.342], [13.152, 8.77, 7.59], [4.43, 6.95, 13.028], [9.07, 9.679, 10.228], [1.927, 5.042, 10.953], [0.673, 0.105, 9.007]], "Se": [[4.493, 0.034, 11.596], [10.138, 1.105, 6.325], [1.54, 4.013, 4.891], [13.5, 2.151, 7.608], [6.887, 8.279, 10.421], [11.553, 3.782, 12.237], [12.874, 12.004, 6.198], [6.961, 12.195, 1.996], [12.372, 0.129, 0.182], [12.863, 5.746, 1.873], [11.168, 4.82, 5.228], [12.688, 9.691, 0.315], [7.029, 6.654, 0.612], [1.955, 1.337, 2.21], [1.087, 1.514, 11.174], [10.37, 2.52, 2.349], [10.76, 4.225, 9.166], [12.692, 8.987, 10.156], [1.639, 11.389, 11.7], [1.712, 7.389, 12.27], [7.359, 1.938, 8.848], [10.836, 0.432, 10.174], [3.429, 6.779, 5.605], [6.447, 0.388, 5.163], [10.504, 8.148, 7.697], [10.327, 7.186, 11.947], [7.459, 4.579, 11.249], [6.582, 2.02, 0.911], [9.197, 10.861, 12.536], [4.598, 3.564, 6.762], [4.975, 3.503, 3.166], [3.803, 6.803, 2.04], [3.598, 2.626, 8.717], [1.451, 11.438, 2.966], [7.834, 3.947, 5.325], [2.63, 9.308, 8.514], [3.986, 5.73, 9.53], [9.615, 8.387, 2.19]], "Te": [[3.881, 3.955, 12.803], [7.975, 9.825, 5.135], [8.707, 4.494, 1.571], [12.624, 3.334, 1.229], [8.277, 1.048, 12.679], [9.801, 7.132, 5.481], [7.488, 5.697, 7.136], [7.606, 11.841, 8.806], [4.543, 0.418, 0.532], [0.233, 1.897, 4.074], [12.742, 12.207, 3.617], [6.063, 8.386, 3.748], [5.428, 11.147, 11.38], [0.236, 6.029, 7.861], [6.18, 10.114, 7.209], [1.862, 8.667, 2.251], [2.375, 9.05, 4.941], [4.326, 10.086, 0.176], [10.398, 12.123, 6.927], [11.689, 8.72, 3.657], [3.402, 0.118, 8.213], [9.398, 12.32, 2.775]]}}, "run_times": ["a learned potential's quench at 0.5 K/ps in LAMMPS, 4 melts to a run, 4 runs (400 atoms): 4,925 to 5,523 s each on 4 vCPUs (AMD EPYC).", "a learned potential's quench of 6 small cells in LAMMPS (80 atoms): 211 s on 4 vCPUs (AMD EPYC).", "r²SCAN-D3 relaxation, 6 runs (79 to 81 atoms): 310 to 751 s each on 16 vCPUs (Intel Xeon).", "r²SCAN-D3 single point, 6 runs (79 to 81 atoms): 10 to 33 s each on 16 vCPUs (AMD EPYC, Intel Xeon).", "HSE06 single point, 6 runs (79 to 81 atoms): 41 to 75 s each on 16 vCPUs (Intel Xeon)."]}